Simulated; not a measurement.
{"formula": "Li2Ag2TiS4", "space_group": "I-42m", "property": "relaxed structure and formation energy", "method": {"name": "r²SCAN", "program": "dft", "known_error": "On compounds other than oxides and halides in our tests, it missed measured formation enthalpies by 0.06 eV per atom and volumes by 1.6% on average. Its competing phases and elements may have used any of our builds. Put on one zero, their energies agreed within 0.13 meV per atom in nine of ten, but about one magnetic run in fifty ended in another state."}, "notes": ["A learned potential took the relaxation's first steps, and DFT finished it. No distortion of lower symmetry was looked for, except any that an order of spins or orbitals brings, so the crystal may be unstable against one.", "The hull is built from a list of measured and predicted phases of these elements, in the same method. Most of those were relaxed by a learned potential and then loosely by DFT, which in a few left the potential's cell as it was.", "In our tests the cohesive energies of 22 transition metals missed by 0.4 eV per atom on average, and a compound carries its elements' errors in proportion.", "The formation energy is relative to bcc Li, fcc Ag, ω-Ti (lower in r²SCAN than its usual form) and orthorhombic S₈.", "Our list of phases has no other structure of this formula, so none was compared.", "r²SCAN puts Cu's and Ag's filled d levels too high, so such a compound's gap is typically 0.6 to 1.1 eV too narrow, and can close."], "values": {"formation_energy_eV_per_atom": -1.069, "energy_above_hull_meV_per_atom": 8, "cohesive_energy_eV_per_atom": 3.89, "band_gap_eV": 1.78, "gap_is_direct": false, "least_direct_gap_eV": 1.9, "density_g_per_cm3": 3.55, "volume_Å3_per_atom": 21.07, "magnetic_order": "none", "dimensions_of_bonding": 3, "is_polar": false, "nearest_neighbours_Å": {"Ti–S": 2.29, "Li–S": 2.49, "Ag–S": 2.54}, "neighbours": {"Li": "4 S (2 at 2.49 and 2 at 2.54 Å) [LiS₄, with angles of 93, 104 and 140°]", "Ag": "4 S at 2.54 Å and 2 Ti at 2.97 Å [AgS₄ tetrahedron, angles 97 to 120°]", "Ti": "4 S at 2.29 Å and 4 Ag at 2.97 Å [TiS₄ tetrahedron, angles 104 to 112°]", "S": "1 Ti at 2.29 Å, 2 Li at 2.49 and 2.54 Å and 2 Ag at 2.54 Å"}, "shortest_distances_of_other_pairs_Å": {"Li–Ti": 3.12, "Li–Ag": 3.73}, "lowest_mixture_of_other_formulas": [{"formula": "Li2TiS3", "space_group": "C2/m", "share_of_atoms": 0.667, "formation_energy_eV_per_atom": -1.552, "structure_is_from": "Alexandria"}, {"formula": "Ag2S", "space_group": "Cmcm", "share_of_atoms": 0.333, "formation_energy_eV_per_atom": -0.125, "structure_is_from": "the Materials Project"}], "energy_above_that_mixture_meV_per_atom": 8}, "structure": {"cell": {"a": 5.935, "c": 10.766}, "sites": [["Li", "4e", 0, 0, 0.2894], ["Ag", "4c", 0, 0.5, 0], ["Ti", "2a", 0, 0, 0], ["S", "8i", 0.2157, 0.2157, 0.1304]], "relaxed_in": "r²SCAN", "before_relaxation": {"source": "a calculated one, made by putting other elements into a structure from the Materials Project or the Crystallography Open Database and relaxing it with the learned potential PET-OMat", "space_group": "I-42m", "cell": {"a": 5.928, "c": 11.011}, "sites": [["Li", "4e", 0, 0, 0.2839], ["Ag", "4c", 0, 0.5, 0], ["Ti", "2a", 0, 0, 0], ["S", "8i", 0.2162, 0.2162, 0.129]]}}, "notes_on_the_results": {"notes": ["Through its 4 S, Li shares an edge with 1 Ti, and corners with 4 Li (Li–S–Li 117°), 8 Ag and 2 Ti. Through its 4 S, Ag shares edges with 2 Ti, and corners with 8 Li and 4 Ag (Ag–S–Ag 111°). Through its 4 S, Ti shares edges with 2 Li and 4 Ag, and corners with 4 Li.", "The relaxed crystal is itself among the listed phases, one from our own calculations.", "No moments survive from a start with parallel spins.", "The band gap is indirect, from the zone-boundary point k = (0.5, 0.5, 0) to the zone-boundary point k = (0, 0, 1). The least direct gap lies at the zone-boundary point k = (0.5, 0.5, 0). Here k is in the reciprocal axes of the conventional cell."]}, "run_times": {"relaxation_and_ground_state": ["r²SCAN single point, 2 runs (9 atoms): 6 s (200 k-points) and 9 s (75 k-points, spin-polarised) on 4 vCPUs.", "r²SCAN relaxation (9 atoms, 75 k-points, 6 steps): 14 s on 4 vCPUs (Intel Xeon).", "r²SCAN single point with band energies, 2 runs (9 atoms, 75 k-points): 6 s (bands at 21 k-points) and 12 s (bands at 39 k-points) on 4 vCPUs.", "Together these used 3.1 vCPU-minutes."]}}